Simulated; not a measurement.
{"fragment": "AlH(CH3)", "formula": "AlCH4", "face": "Al₃Ta(110)", "about": "Part of a network of reactions for the thermal atomic layer deposition of Al3Ta on itself. The slab was cut from the crystal at rev-vdW-DF2's lattice (a = 3.846, c = 8.550 Å), and is 8.1 Å thick, with its lowest 57% of atoms held and Al outermost. In rev-vdW-DF2 it had the lowest surface energy of 23 endings of 9 low-index faces that aren't polar, each in its smallest cell, at chemical potentials midway between those of the film's equilibria with its two neighbouring solids. In rev-vdW-DF2's tests of this slab with Cl, CO and an adatom, a finer k-mesh than the energies' moved an energy of adsorption by up to 0.01 eV (0.7%), a wider cell (where the site was the same) by 0.01 eV (0.6%), and more held layers by 0.04 eV (2.3%), where the percentages are of those energies' mean size.", "method": "Plane-wave PAW DFT. rev-vdW-DF2 made the structures and vibrations, from starts that learned potentials proposed, and r²SCAN+rVV10, optB88-vdW and RPBE are single points on those structures. optB88-vdW is close kin to rev-vdW-DF2, so their agreement shows little, and RPBE has no dispersion, so it binds large fragments too weakly. A star marks what is adsorbed. Each fragment is alone in its cell on a clean face, where a film that grows is crowded and rough. Energies are electronic, with no zero-point energy unless they say so. The slab is Al66Ta18, with its lowest 48 atoms held, in a cell of 1.40 nm² by 25 Å, with a dipole correction. Its k-mesh is 2×2 shifted for structures and 3×3 for energies, which are extrapolated from a Gaussian smearing of 0.2 eV. Each energy had a search for lower electronic states. rev-vdW-DF2's also tested for a magnet, and the other methods have spin only where it found one. Free molecules and solids were relaxed in rev-vdW-DF2 too, in cells and meshes of their own, and each method has one cutoff for them and the slab. Atoms count as bonded within 1.22 times the sum of their covalent radii plus 0.1 Å, and hollows of different stacking aren't told apart. Wavenumbers are with the slab held still, so by the reduced mass the stretch of a bond to one of its atoms is too low, by up to about half where that atom is much the lighter.", "search": "The learned potential PET-MAD relaxed 40 starts, which were made by docking it at random sites. It then tried 16 changes to the lowest. Another learned potential relaxed 96 more starts. DFT relaxed 1 of the proposed structures.", "known_errors": ["Against 9 binding energies of H, O and small molecules on Ru, Rh and Ir, derived from measurements, the mean absolute error was 0.33 eV (29% of the mean size) in rev-vdW-DF2, 0.49 (43%) in r²SCAN+rVV10, 0.33 (29%) in optB88-vdW and 0.29 (25%) in RPBE. In rev-vdW-DF2, all of them were too strong. RPBE's error is mostly that of NH₃ and two alkanes, which it binds too weakly or not at all. In rev-vdW-DF2, 7 differences between them of over 0.2 eV (0.61 on average) were 25% off, and 100% had the right sign. So rev-vdW-DF2 missed our pass mark (0.2 eV and 25%, with differences under 50% off and 85% right in sign). Trends between faces are barely tested. No measured case had a halogen, a precursor or a large ligand, or was on Mo or a compound.", "In all 26 whole reactions that were checked against tabulated enthalpies (of metal halides, carbonyls and RuO₄), all four methods put the way from the gaseous precursor to the film too far uphill, by a mean 1.6 to 1.9 eV a molecule (47% to 57% of the mean size). Their spread doesn't show this error, and how it's shared among the steps is unknown.", "A random 75 early fragments were searched again, about three times as hard and from another seed. In rev-vdW-DF2 that found a state over 0.1 eV lower (3% of a mean formation energy) in 6 of them, by at most 0.8 eV. The larger ones among them had had about 50 to 65 starts on PET-MAD, where later ones have 112."], "first_starts_that_became_something_else_on_PET-MAD": {"Al(CH3)* + H*": 4}, "formation_energy_eV": {"reaction": "Al(solid) + CH4(g) → AlH(CH3)*", "rev-vdW-DF2": 0.04, "r²SCAN+rVV10": 0.01, "optB88-vdW": -0.05, "RPBE": 0.38, "range": "0.43 eV, 358% of their mean size (0.09 eV without RPBE)", "signs": "differ"}, "in_rev-vdW-DF2": {"bonded": "Al to 3 Al and 1 Ta; H to 1 Al", "bonds_to_the_slab_Å": {"Al1–Al(s)": [2.63, 2.85, 3.07], "Al1–Ta(s)": [2.69], "H6–Al(s)": [1.74]}, "own_bonds_Å": {"Al1–C2": 1.97, "C2–H3": 1.1, "C2–H4": 1.1, "C2–H5": 1.1, "Al1–H6": 1.8}, "bader_charge_e": -0.31, "bader_charges_e": {"Al1": 1.27, "C2": -0.72, "H3": 0.01, "H4": -0.0, "H5": 0.01, "H6": -0.87}, "work_function_eV": {"clean": 4.01, "with_it": 4.01}, "d_band_centre_of_the_bonded_atoms_when_clean_eV": 0.47, "largest_move_of_a_slab_atom_Å": 0.17, "wavenumbers_cm-1": "55 77 112 121 201 217 472 617 626 642 1125 1169 1330 1393 1396 2926 3002 3011", "structure_Å": "Al1 0.00 0.00 1.41; C2 -0.54 0.52 3.23; H3 0.27 1.08 3.73; H4 -1.43 1.16 3.21; H5 -0.76 -0.37 3.84; H6 1.15 -1.34 1.76; Ta(s) -0.20 0.29 -1.25; Al(s) 1.23 -1.94 0.13; Al(s) -1.59 -1.90 -0.01; Al(s) 1.19 2.45 -0.01"}, "run_times": ["a search for a fragment's poses with the learned potential PET-MAD (90 atoms): 188 s on 16 vCPUs (AMD EPYC).", "relaxations with a learned potential, and not DFT (90 atoms): 24 s on one shared H100.", "rev-vdW-DF2 relaxation of a slab, 2 runs (84 to 90 atoms): 35 to 87 s each on 16 vCPUs (AMD EPYC).", "rev-vdW-DF2 single point on a slab, with a search for lower electronic states, 3 runs (84 to 90 atoms): 18 to 240 s each on 16 vCPUs (AMD EPYC).", "r²SCAN+rVV10 single point on a slab, with a search for lower electronic states, 2 runs (84 to 90 atoms): 126 to 217 s each on 16 vCPUs (AMD EPYC, Intel Xeon).", "optB88-vdW single point on a slab, with a search for lower electronic states, 2 runs (84 to 90 atoms): 29 to 46 s each on 16 vCPUs (AMD EPYC).", "RPBE single point on a slab, with a search for lower electronic states, 2 runs (84 to 90 atoms): 28 to 44 s each on 16 vCPUs (AMD EPYC).", "rev-vdW-DF2 force constants of an adsorbate by finite differences in the DFT code (90 atoms): 667 s on 16 vCPUs (AMD EPYC)."]}